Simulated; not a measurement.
{"formula": "Ag2GeTe3", "space_group": "Cmc2_1", "property": "piezoelectric response", "method": {"name": "r²SCAN+rVV10, from the Berry phases and stresses of strained cells, the Born charges and the vibrations at Γ, at 0 K, with the response to a field in r²SCAN", "program": "dft", "known_error": "In our tests of r²SCAN on three crystals like wurtzite, d₃₃ was 2 to 20% from the measured one, and a soft crystal's coefficients, or those whose electrons' and atoms' parts largely cancel, can be much further off."}, "notes": ["The coefficients are the independent ones of one domain, in Voigt's notation, with x along a and y in the plane of a and b. e is for a held strain, and d for a free crystal. Both change sign in the inverted crystal.", "The remaining notes are on the crystal's structure and ground state.", "The ground state's two gaps alone don't show whether spin–orbit coupling has inverted the bands.", "r²SCAN+rVV10 puts Cu's and Ag's filled d levels too high, so such a compound's gap is typically 0.6 to 1.1 eV too narrow, and can close.", "With spin–orbit coupling a gap in r²SCAN+rVV10 is usually too narrow, unless the bands are inverted, so it needn't be nearer the real one than the gap without."], "caution": "Some of these results are doubtful; see the notes after them.", "structure": {"cell": {"a": 13.237, "b": 7.665, "c": 7.277}, "sites": [["Ag", "8b", 0.1619, 0.1603, 0], ["Ge", "4a", 0, 0.3379, 0.4751], ["Te", "4a", 0, 0.3388, 0.8473], ["Te", "8b", 0.1621, 0.1807, 0.3775]], "relaxed_in": "r²SCAN+rVV10", "starting_structure": "a calculated one from the Alexandria database"}, "values": {"largest_longitudinal_e_C_per_m2": 0.16, "largest_longitudinal_d_pC_per_N": 1.9, "largest_shear_d_pC_per_N": 7.9, "size_of_hydrostatic_d_pC_per_N": 2.5, "largest_longitudinal_g_mV_m_per_N": 12.8, "largest_thickness_coupling_k2_percent": 0.2, "largest_shear_thickness_coupling_k2_percent": 0.1, "largest_clamped_film_e31f_C_per_m2": 0.14, "largest_harvesting_figure_GPa": 0.13, "e_C_per_m2": {"e15": -0.01, "e24": 0.01, "e31": 0.01, "e32": -0.2, "e33": -0.16}, "d_pC_per_N": {"d15": -0.7, "d24": 0.8, "d31": 3.6, "d32": -4.3, "d33": -1.8}, "elastic_constants_GPa": {"C11": 65.4, "C12": 38.5, "C13": 33.2, "C22": 65.8, "C23": 32.8, "C33": 77.0, "C44": 10.0, "C55": 12.0, "C66": 12.7}}, "ground_state": {"method": "r²SCAN+rVV10", "program": "dft", "energy_above_hull_meV_per_atom": 19, "magnetic_order": "none"}, "notes_on_the_results": {"notes": ["The longitudinal e is largest in size along c, at −0.16 C/m². Of that, −0.72 comes from the electrons with the atoms held, and +0.56 from the atoms' shifts, to which the vibration at 139 cm⁻¹ (65% Te and 32% Ag, by kinetic energy) gives +0.31.", "A plate's most nearly longitudinal thickness vibration has a coupling k² of up to 0.2%, with the plate's normal along c. Along it, the static permittivity with the cell held is 18.2, and the stiffness against stretching is 77 GPa. A shear thickness vibration's k² is up to 0.1%, with the normal along (x, y, z) = (0.51, 0.51, 0.70). Its motion is along (x, y, z) = (0.71, −0.71, −0.02), with an e of 0.05 C/m² in size and a stiffness at zero field of 12.3 GPa. The static permittivity along that normal is 16.2.", "In a film that its substrate holds in the plane, the transverse coefficient e₃₁,f, which is the charge on its faces for a stretch in the plane, is up to 0.14 C/m² in size, with the film's normal along (x, y, z) = (0.40, 0.00, 0.92). With that normal, e₃₁,f is −0.14 C/m² for a stretch along (x, y, z) = (0.00, 1.00, 0.00), against +0.04 for one across that. Of the −0.14, +0.41 comes from the electrons with the atoms held, and −0.55 from the atoms' shifts. The harvesting figure e₃₁,f²/ε is up to 0.13 GPa, with the normal along (x, y, z) = (0.46, 0.00, 0.89), where the film's relative permittivity is 17.3.", "In size, the largest longitudinal d is 1.9 pC/N, along (x, y, z) = (0.00, 0.56, 0.83). The largest voltage coefficient g of a plate with electrodes on its faces, which is d over the free crystal's permittivity, both along its normal, is 12.8 mV m/N, along (x, y, z) = (0.00, 0.66, 0.75). The largest shear coefficient of any cut is 7.9 pC/N in size, with the field along c, and the shear in the plane normal to the field. The hydrostatic coefficient, which is the polarisation that an equal pressure on all sides gives, is 2.5 pC/N in size. For a field along the polar axis, in whichever sense gives the larger result, the least of the three principal strain coefficients is −3.6 pC/N.", "The electrons' and the atoms' parts largely cancel, so e and the figures that follow from it are rough.", "A run warned that its k-mesh is coarse for the Berry phase, since the states at two neighbouring points overlap by only 0.70. So e and the figures that follow from it may be off, by an amount that we haven't tested.", "The lowest vibration at Γ, at 19 cm⁻¹, is too near zero to tell whether the crystal would distort.", "Spin–orbit coupling more than halves the gap in r²SCAN+rVV10, so these values, which leave it out, may be far off.", "The remaining notes are on the crystal's structure and ground state.", "Another structure of this formula, one from our own calculations in space group Cc, lies 6 meV per atom below the crystal."]}, "run_times": {"this_property": ["r²SCAN+rVV10 finite-difference Γ-point phonons with their ground state (12 atoms, 5×5×5 k-mesh): 5.6 min on 16 vCPUs (Intel Xeon).", "r²SCAN DFPT permittivity and Born charges with their ground state (12 atoms, 5×5×5 k-mesh, 539-point k-mesh for the density and further k-points of its own for the field's response): 2.7 min on 16 vCPUs (Intel Xeon).", "r²SCAN+rVV10 single point with Berry-phase polarisation, 7 runs (12 atoms, 252 k-points): 26 to 47 s each on 16 vCPUs (Intel Xeon), summing to 4.1 min.", "Together these used 3.3 vCPU-hours."]}}